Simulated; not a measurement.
{"formula": "Rb6Au2S", "space_group": "Pnnm", "property": "plasma frequency and Fermi velocity", "method": {"name": "r²SCAN", "program": "The DFT code and BoltzTraP2 26.3.1", "known_error": "In our tests on 28 metals, its plasma frequencies missed the measured ones by 13% in the median and were mostly too high, most of all in the magnets Fe and FeSn, at 1.7 and 2.6 times the measured."}, "notes": ["BoltzTraP2 interpolated the bands from 1156 irreducible k-points. The sums over the Fermi surface are at 300 K, without spin–orbit coupling. The plasma frequency is Drude's, unscreened. All electrons are taken to have one mean free path λ, which isn't calculated. Correlations that make electrons heavier are left out."], "caution": "Some of these results are doubtful; see the notes after them.", "values": {"plasma_frequency_eV": 0.68, "rms_fermi_velocity_1e5_m_per_s": 2.01, "resistivity_times_mean_free_path_1e-16_ohm_m2": 254, "lowest_plasma_frequency_eV": 0.4, "highest_plasma_frequency_eV": 0.83, "resistivity_times_mean_free_path_along_best_axis_1e-16_ohm_m2": 173, "resistivity_times_mean_free_path_along_worst_axis_1e-16_ohm_m2": 521}, "structure": {"cell": {"a": 8.333, "b": 8.509, "c": 14.226}, "sites": [["Rb", "4g", 0.2079, 0.1812, 0], ["Rb", "8h", 0.2256, 0.6589, 0.1563], ["Au", "4e", 0, 0, 0.1845], ["S", "2c", 0, 0.5, 0]], "relaxed_in": "r²SCAN", "starting_structure": "a calculated one from the Alexandria database"}, "ground_state": {"method": "r²SCAN", "program": "dft", "energy_above_hull_meV_per_atom": 75, "magnetic_order": "none"}, "notes_on_the_results": {"notes": ["The plasma frequency is 0.83 eV along a, 0.72 along b and 0.40 along c, with a root mean square of 0.68. On their own k-mesh, these sums have 0.24 states per eV and atom at the Fermi level.", "The resistivity times λ is 173 × 10⁻¹⁶ Ω m² along a, 243 along b and 521 along c, with a harmonic mean of 254.", "In this method it has few carriers, whose number rests on a slight overlap of the bands, so these figures are only rough.", "The remaining notes are on the crystal's structure and ground state.", "The crystal's relaxation began in space group P2_1/c with 18 atoms in the primitive cell, and ended within 0.03 Å of the higher symmetry of space group Pnnm."]}, "run_times": {"this_property": ["r²SCAN single point with band energies, 10 runs (18 atoms, 48 k-points): from 24 s (bands at 28 k-points) to 2.2 min (bands at 451 k-points) on 16 vCPUs (Intel Xeon), summing to 15 min.", "BoltzTraP2, band interpolation and Boltzmann transport, 5 runs (18 atoms, 6 bands): from 2 s (67 irreducible k-points) to 9 s (1,156 irreducible k-points) on 4 vCPUs (AMD EPYC), summing to 20 s.", "Together these used 4.1 vCPU-hours."]}}